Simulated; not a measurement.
{"formula": "LiPdIO6", "space_group": "P-31c", "property": "orbital make-up of the electronic states", "method": {"name": "r²SCAN, with Löwdin's projections of the states", "program": "our DFT code", "known_error": "In our tests on 61 crystals, our DFT code and VASP agreed within 0.05 eV on a centre and 1 point on a share nine times in ten, but another choice of orbitals often changes a share by 10 to 60% of itself, and typically moves a centre by 0.1 eV, or by 0.3 for an early metal's d and 0.7 for a metal's p."}, "notes": ["Our DFT code projects the states on free atoms' orbitals, made orthogonal by Löwdin's method, and our own script averages over energy, so counts and shares are approximate.", "A shell's centre is the mean energy of the middle 80% of its filled states, over all its element's atoms, and its marks are the means around their 10% and 90% points. Its count includes its share of the bonds, so a formally empty shell has one too.", "What a shell has below the lowest energy that is counted, as in the 2s bands of N, O and F, is left out, so its count can be short.", "Energies are from the valence-band top, and states are counted down to −12 eV. A shell may have gaps between its marks, so its centre is a mean and needn't be a level. Weight in a distant band can pull a mark far out, and the centre too.", "The shares of the highest filled and the lowest empty state are means over any states that are degenerate with them. Those within 0.3 eV can differ, since a flatter band nearby can outweigh that state.", "The rest of the states lies in shells that aren't named, such as most elements' outer s, or in no orbital, as between the atoms. Most metals' empty p shells aren't projected on, so their neighbours' counts and shares take in part of that weight.", "These states are calculated without spin–orbit coupling, which would split I 5p.", "The remaining notes are on the crystal's structure and ground state.", "In our tests on compounds of Rh, Ir, Pd, Pt or Au with oxygen or a halogen, the gap in r²SCAN was typically 30 to 50% narrower than HSE06's, which may itself be too wide."], "structure": {"cell": {"a": 5.088, "c": 9.332}, "sites": [["Li", "2b", 0, 0, 0], ["Pd", "2c", "1/3", "2/3", 0.25], ["I", "2d", "2/3", "1/3", 0.25], ["O", "12i", 0.0146, 0.3667, 0.6368]], "relaxed_in": "r²SCAN", "starting_structure": "a calculated one from the Alexandria database"}, "values": {"filled_shells": {"Pd 4d": {"electrons_per_atom": 7.9, "centre_eV": -3.65, "lower_mark_eV": -6.5, "upper_mark_eV": -0.6}, "I 5p": {"electrons_per_atom": 1.5, "centre_eV": -6.44, "lower_mark_eV": -7.2, "upper_mark_eV": -3.3}, "O 2p": {"electrons_per_atom": 4.9, "centre_eV": -2.88, "lower_mark_eV": -6.4, "upper_mark_eV": -0.6}}, "shares_within_0.3_eV_of_the_valence_band_top_percent": {"O 2p": 76, "Pd 4d": 22, "I 5p": 1, "the rest": 2}, "shares_within_0.3_eV_of_the_conduction_band_bottom_percent": {"O 2p": 48, "Pd 4d": 41, "I 5p": 3, "the rest": 8}, "shares_of_the_highest_filled_state_percent": {"O 2p": 77, "Pd 4d": 21, "the rest": 2}, "shares_of_the_lowest_empty_state_percent": {"O 2p": 46, "Pd 4d": 41, "I 5p": 3, "the rest": 10}}, "ground_state": {"method": "r²SCAN", "program": "our DFT code", "energy_above_hull_meV_per_atom": 13, "magnetic_order": "none"}, "run_times": {"this_property": ["Our DFT code, r²SCAN single point with density of states (18 atoms, 108 k-points, 1,014-point k-mesh for the density of states): 24 s on 16 vCPUs (Intel Xeon)."]}}